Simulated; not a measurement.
{"formula": "(C4H10O2N)Cl·H2O", "space_group": "P1", "property": "spin–orbit splittings at the band edges", "method": {"name": "r²SCAN with spin–orbit coupling", "program": "dft", "known_error": "In our tests on 11 semiconductors with no atom heavier than tellurium, r²SCAN's split-off energies were typically 5% under the measured ones (in Carrier and Wei, arXiv:cond-mat/0403409), while its gaps are usually too narrow, and its spin splittings have had only one test against measurement (Sakano et al., arXiv:1205.3005)."}, "notes": ["The bands, and so the gap, were made self-consistent with spin–orbit coupling, with no atom moved.", "Coordinates of k are in the reciprocal axes of the conventional cell.", "The remaining notes are on the crystal's structure and ground state.", "In a crystal of molecules, the gap in r²SCAN+rVV10 was typically 35 to 45% narrower than by G₀W₀ in our tests."], "structure": {"cell": {"a": 4.874, "b": 5.87, "c": 6.591, "alpha": 104.25, "beta": 92.43, "gamma": 95.29}, "sites": [["C", "1a", 0, 0, 0], ["C", "1a", 0.0424, 0.8897, 0.7714], ["C", "1a", 0.2434, 0.9758, 0.1403], ["C", "1a", 0.4457, 0.7383, 0.3303], ["H", "1a", 0.0592, 0.7019, 0.7487], ["H", "1a", 0.1346, 0.3302, 0.5545], ["H", "1a", 0.154, 0.3374, 0.9861], ["H", "1a", 0.2301, 0.9736, 0.7248], ["H", "1a", 0.3689, 0.6057, 0.409], ["H", "1a", 0.5236, 0.9034, 0.4422], ["H", "1a", 0.6062, 0.6734, 0.2276], ["H", "1a", 0.8139, 0.3292, 0.5386], ["H", "1a", 0.8077, 0.2918, 0.9542], ["H", "1a", 0.8106, 0.9222, 0.0483], ["H", "1a", 0.8668, 0.9117, 0.6725], ["H", "1a", 0.9667, 0.3257, 0.1957], ["O", "1a", 0.2124, 0.7777, 0.2042], ["O", "1a", 0.4444, 0.1206, 0.1841], ["O", "1a", 0.9726, 0.2942, 0.4554], ["N", "1a", 0.9802, 0.258, 0.0355], ["Cl", "1a", 0.5035, 0.4241, 0.7776]], "relaxed_in": "r²SCAN+rVV10", "starting_structure": "a measured one from the Crystallography Open Database"}, "values": {"r²SCAN_gap_without_the_coupling_eV": 5.48, "r²SCAN_gap_with_the_coupling_eV": 5.47, "valence_top_at": "near k = (−0.13, 0.04, 0.46)", "conduction_bottom_at": "near k = (0.42, −0.33, 0)", "valence_spin_splitting_meV": 22, "valence_spin_splitting_coefficient_α_eV_Å": 0.08, "conduction_spin_splitting_meV": 1}, "ground_state": {"method": "r²SCAN+rVV10", "program": "dft", "energy_above_hull_meV_per_atom": 123, "magnetic_order": "none"}, "notes_on_the_results": {"notes": ["Without the coupling, neither edge is a threefold level that lies clear of the other bands, so no split-off energy is given.", "Spins at the valence edge: the band's two branches lie 22 meV apart. The edge lies 0.169 Å⁻¹ from the zone-boundary point k = (0, 0, 0.5), where time reversal makes them meet, and 9.4 meV higher than the band there. Near that point they part by 2αk, with a linear coefficient α of 0.08 eV Å roughly along [3 1 1] and next to nothing across it. The spins keep mostly to one axis, roughly along [1 0 1]. Their component along it makes up 97% of their squared length, with each direction of k weighted by its splitting squared. Rashba's pattern makes up 22% of the spins' squared length, with the same weights.", "Spins at the conduction edge: the band's two branches lie within 1 meV of each other. The edge is a valley away from the k-points at which time reversal makes them meet, so it has no linear coefficient.", "The remaining notes are on the crystal's structure and ground state.", "Its volume ends 6% smaller than in the measured structure from which it began. The calculation leaves out thermal and zero-point expansion."]}, "run_times": {"this_property": ["r²SCAN single point (21 atoms, 60 k-points): 12 s on 4 vCPUs (AMD EPYC).", "r²SCAN single point (21 atoms, 240 k-points): 12 s on 16 vCPUs (AMD EPYC).", "r²SCAN single point with band energies, 2 runs (21 atoms, 60 k-points): 8 s (bands at 60 k-points) and 10 s (bands at 200 k-points) on 16 vCPUs (AMD EPYC).", "r²SCAN+SOC single point with band energies (21 atoms, 60 k-points, with a search for the band edges over many further k-points): 26 s on 16 vCPUs (AMD EPYC).", "Together these used 16 vCPU-minutes."]}}